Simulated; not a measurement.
{"formula": "C4H12O3P2", "space_group": "C2/c", "property": "Bader charges", "method": {"name": "r²SCAN+rVV10, with Bader's analysis of the density", "program": "our DFT code", "known_error": "In our tests on over 100 crystals, our DFT code's and VASP's mean charges of an element differed by 0.01 e in the median, and by about 0.3 e at most, in perchlorates, where our DFT code's match a calculation with all the electrons."}, "notes": ["Sites are numbered by element in the order of the structure's list, and are given only where an element's atoms differ by 0.05 e or more.", "A Bader charge is not an oxidation state: in a salt it's usually smaller, and in an alloy it also counts how the atoms share the space.", "Our own script averages the atoms' charges, and gives any maximum of the density on a bond between two like atoms of a non-metal or metalloid to those atoms.", "The remaining notes are on the crystal's structure and ground state.", "In a crystal of molecules, the gap in r²SCAN+rVV10 was typically 35 to 45% narrower than by G₀W₀ in our tests."], "caution": "The crystal's structure or ground state is in some doubt; see the notes after the results.", "values": {"mean_charges_e": {"C": -0.79, "H": 0.08, "P": 3.42, "O": -1.55}, "charges_of_unlike_sites_e": {"O1": -1.6, "O2": -1.53}, "mean_basin_volumes_Å3": {"C": 13.0, "H": 6.2, "P": 4.2, "O": 17.8}}, "structure": {"cell": {"a": 7.886, "b": 8.48, "c": 11.989, "beta": 109.44}, "sites": [["C", "8f", -0.0001, 0.2059, 0.0315], ["C", "8f", 0.2597, 0.4101, 0.1876], ["H", "8f", 0.0157, 0.2627, 0.9537], ["H", "8f", 0.1047, 0.1168, 0.0641], ["H", "8f", 0.1328, 0.1516, 0.4922], ["H", "8f", 0.1596, 0.1957, 0.781], ["H", "8f", 0.209, 0.0402, 0.8871], ["H", "8f", 0.2865, 0.4959, 0.2589], ["P", "8f", 0.0269, 0.3586, 0.1379], ["O", "4e", 0, 0.2653, 0.25], ["O", "8f", 0.1009, 0.4924, 0.4001]], "relaxed_in": "r²SCAN+rVV10", "starting_structure": "a calculated one from the Materials Project"}, "ground_state": {"method": "r²SCAN+rVV10", "program": "our DFT code", "energy_above_hull_meV_per_atom": 0, "magnetic_order": "none"}, "notes_on_the_results": {"notes": ["The remaining notes are on the crystal's structure and ground state.", "Learned potentials relaxed some other structures of this formula and put them higher, and DFT didn't calculate them, so one may still be lower."]}, "run_times": {"this_property": ["Our DFT code, r²SCAN+rVV10 single point with Bader charges (42 atoms, 120 k-points): 26 s on 16 vCPUs (AMD EPYC)."]}}